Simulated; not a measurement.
{"formula": "Y3Ru2Ge4", "space_group": "C2/m", "property": "Bader charges", "method": {"name": "r²SCAN, with Bader's analysis of the density", "program": "our DFT code", "known_error": "In our tests on over 100 crystals, our DFT code's and VASP's mean charges of an element differed by 0.01 e in the median, and by about 0.3 e at most, in perchlorates, where our DFT code's match a calculation with all the electrons."}, "notes": ["Sites are numbered by element in the order of the structure's list, and are given only where an element's atoms differ by 0.05 e or more.", "A Bader charge is not an oxidation state: in a salt it's usually smaller, and in an alloy it also counts how the atoms share the space.", "Our own script averages the atoms' charges, and gives any maximum of the density on a bond between two like atoms of a non-metal or metalloid to those atoms.", "Electrons between the atoms, as in an electride, count as an atom's unless the density has a maximum there."], "values": {"mean_charges_e": {"Y": 1.67, "Ru": -0.89, "Ge": -0.8}, "charges_of_unlike_sites_e": {"Ge1": -0.59, "Ge2": -1.01}, "mean_basin_volumes_Å3": {"Y": 15.7, "Ru": 21.0, "Ge": 22.2}}, "structure": {"cell": {"a": 10.734, "b": 4.311, "c": 8.148, "beta": 109.37}, "sites": [["Y", "2a", 0, 0, 0], ["Y", "4i", 0.3781, 0, 0.3034], ["Ru", "4i", 0.3177, 0, 0.6399], ["Ge", "4i", 0.096, 0, 0.4043], ["Ge", "4i", 0.2863, 0, 0.9211]], "relaxed_in": "r²SCAN", "starting_structure": "a calculated one from the Alexandria database"}, "ground_state": {"method": "r²SCAN", "program": "our DFT code", "energy_above_hull_meV_per_atom": 3, "magnetic_order": "none"}, "run_times": {"this_property": ["Our DFT code, r²SCAN single point with Bader charges (9 atoms, 480 k-points): 14 s on 16 vCPUs (AMD EPYC)."]}}